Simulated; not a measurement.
{"formula": "La4SbAs2", "space_group": "Cmcm", "property": "electric field gradients and quadrupole couplings", "method": {"name": "r²SCAN+rVV10", "program": "dft", "known_error": "In our tests on 74 crystals, none a known magnet or with a U, 83 quadrupole couplings lay typically 10% from the measured ones, but small ones can be far off, and in four salts with nearly degenerate d orbitals Fe's Mössbauer splittings were mostly 1.6 to 3 times too large."}, "notes": ["The gradients are for atoms at rest. Vzz is the tensor's principal value of largest size. A coupling is the size of eQVzz/h, for the isotope's tabulated quadrupole moment Q (Stone, IAEA, INDC(NDS)-0833, 2021). A site's number counts its element's sites in the structure's order.", "Spin–orbit coupling is left out, which can move the gradients at and beside Sb. In our tests it moved some heavy elements' by next to nothing, and Bi's in Bi₂Se₃ by over half.", "At La1, La2, La3 and Sb, a coarser mesh of k-points may change the gradient by up to a quarter, or by 0.04 × 10²¹ V/m² where it is small.", "The gradients are those of the magnetic state, whose order, uneven filling of the orbitals or slight distortion can give a site a gradient or an asymmetry that the structure's symmetry forbids. Where it makes a site's atoms differ, the largest is given. An NQR line leaves out the hyperfine field of that order, which would split it."], "caution": "Some of these results are doubtful; see the notes after them.", "structure": {"cell": {"a": 4.393, "b": 14.263, "c": 14.494}, "sites": [["La", "4a", 0, 0, 0], ["La", "4c", 0, 0.4426, 0.25], ["La", "8f", 0, 0.2691, 0.6199], ["Sb", "4c", 0, 0.1065, 0.25], ["As", "8f", 0, 0.3639, 0.0606]], "relaxed_in": "r²SCAN+rVV10", "starting_structure": "a calculated one from the Alexandria database"}, "values": {"sites": {"La1": {"Vzz_1e21_V_per_m2": 19.2, "asymmetry": 0.02, "isotope": "139La", "quadrupole_coupling_size_MHz": 95.9, "highest_NQR_line_MHz": 20.5}, "La2": {"Vzz_1e21_V_per_m2": -6.61, "asymmetry": 0.18, "isotope": "139La", "quadrupole_coupling_size_MHz": 32.9, "highest_NQR_line_MHz": 7.03}, "La3": {"Vzz_1e21_V_per_m2": 5.37, "asymmetry": 0.04, "isotope": "139La", "quadrupole_coupling_size_MHz": 26.8, "highest_NQR_line_MHz": 5.73}, "Sb": {"Vzz_1e21_V_per_m2": 9.62, "asymmetry": 0.84, "isotope": "121Sb", "quadrupole_coupling_size_MHz": 126, "highest_NQR_line_MHz": 34.3}, "As": {"Vzz_1e21_V_per_m2": -1.33, "asymmetry": 0.8, "Vzz_axis": "towards a neighbouring La", "isotope": "75As", "quadrupole_coupling_size_MHz": 10.0, "highest_NQR_line_MHz": 5.51}}}, "ground_state": {"method": "r²SCAN+rVV10", "program": "dft", "energy_above_hull_meV_per_atom": 47, "magnetic_order": "antiferromagnetic"}, "notes_on_the_results": {"notes": ["By Löwdin's projections, As's p orbital along the axis of Vzz holds 1.29 electrons, and the two across it 1.30 each on average. These counts move charge from anions to cations, so they compare only between sites with like neighbours, and to about 0.03 electron. In our tests an imbalance of under 0.2 electron followed the gradient poorly.", "Where the asymmetry is near 1, Vzz's sign and axis say little.", "The remaining notes are on the crystal's structure and ground state.", "Each spin is spread over several atoms or lies between them. The spin density's absolute value adds up to 0.91 μB per formula unit, and the moments within atomic spheres, without their signs, to 0.19. The state that counts as parallel spins has a net moment of 0.87 μB per formula unit. DFT often gives a metal weak moments that the real one lacks, so this one's may not be real."]}, "run_times": {"this_property": ["r²SCAN+rVV10 single point with electric field gradients, 2 runs (28 atoms, spin-polarised): 3.5 min (56 k-points) and 5.0 min (108 k-points) on 16 vCPUs (Intel Xeon).", "r²SCAN+rVV10 single point (28 atoms, 96 k-points, spin-polarised): 14 min on 16 vCPUs (Intel Xeon).", "Together these used 5.9 vCPU-hours."]}}